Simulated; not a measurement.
{"material": "amorphous Si₉₀Mg₁₀ oxide", "nominal_atomic_percent": {"Mg": 3.45, "O": 65.52, "Si": 31.03}, "how_its_cells_were_made": "The learned potential PET-MAD-S 1.6 cooled 6 melts of about 100 atoms (starting temperature 4200 to 4500 K) at 92 to 99 K/ps, with its pressure corrected to DFT's, to 45% of their starting temperature, and then to 300 K in a few ps. VASP, in r²SCAN+rVV10 without spin, then relaxed each glass's atoms and volume at 0 K. Springs kept the hot anions from pairing. So fast a quench leaves more disorder than a real glass has, and the composition may really crystallise or unmix.", "cell": "Number 1 of 6. One cell's values scatter about the glass's.", "atoms_in_the_cell": {"Mg": 3, "O": 65, "Si": 31}, "structure": {"method": "A learned potential's quench, last relaxed in r²SCAN+rVV10 by our DFT code.", "cubic_cell_side_angstrom": 11.076, "positions_angstrom": {"Mg": [[4.22, 9.37, 3.17], [4.03, 9.91, 0.2], [1.42, 10.28, 1.43]], "O": [[2.83, 8.95, 4.39], [0.57, 5.88, 9.43], [9.13, 6.52, 0.6], [4.58, 8.07, 6.57], [9.8, 2.08, 9.43], [7.22, 1.88, 8.73], [8.08, 1.7, 2.82], [4.8, 10.72, 6.28], [7.4, 8.71, 10.21], [5.87, 1.66, 4.97], [4.77, 5.88, 1.95], [8.3, 9.03, 7.59], [0.7, 10.33, 8.36], [0.86, 5.33, 4.47], [3.82, 3.36, 5.5], [0.49, 7.59, 0.48], [4.39, 5.44, 7.02], [6.85, 7.0, 8.33], [9.81, 7.98, 2.64], [5.37, 3.89, 3.55], [0.35, 7.91, 4.79], [10.97, 3.99, 7.69], [2.28, 6.3, 2.52], [5.04, 2.98, 7.74], [10.88, 5.43, 2.06], [4.97, 0.29, 10.51], [2.74, 6.35, 11.06], [8.45, 3.9, 4.46], [0.63, 9.79, 3.07], [10.17, 4.27, 10.81], [9.12, 9.11, 5.05], [8.03, 1.91, 0.2], [5.75, 10.27, 3.84], [2.48, 3.69, 7.65], [9.24, 6.47, 4.68], [8.58, 10.92, 9.78], [0.87, 1.57, 7.16], [3.88, 8.27, 1.43], [1.77, 8.05, 9.23], [11.07, 6.42, 6.85], [1.12, 2.78, 9.62], [9.16, 5.77, 8.43], [11.01, 2.13, 0.8], [6.93, 4.47, 8.79], [8.66, 4.12, 1.89], [10.44, 2.63, 3.3], [3.41, 10.72, 1.94], [7.5, 5.41, 6.34], [1.59, 3.69, 2.46], [6.9, 5.94, 3.73], [2.13, 10.15, 10.65], [7.38, 10.87, 5.89], [2.4, 6.77, 6.08], [7.57, 10.62, 1.16], [3.25, 9.85, 8.2], [1.03, 10.39, 5.71], [9.83, 11.03, 6.77], [3.46, 2.06, 0.85], [1.51, 1.13, 2.4], [5.83, 1.6, 1.53], [5.79, 9.43, 8.37], [5.39, 2.96, 10.33], [3.72, 1.78, 3.54], [9.63, 9.2, 0.39], [4.49, 6.31, 4.53]], "Si": [[0.57, 2.43, 2.26], [9.8, 7.92, 4.23], [10.72, 5.52, 8.14], [6.14, 3.08, 8.91], [3.15, 1.21, 2.19], [7.62, 5.65, 7.95], [7.37, 1.14, 1.48], [4.56, 9.53, 7.31], [7.11, 8.56, 8.6], [1.17, 5.2, 2.88], [0.94, 6.52, 5.57], [9.66, 5.06, 1.04], [4.76, 2.65, 4.39], [1.1, 2.94, 7.99], [8.87, 3.08, 3.13], [8.65, 10.02, 6.33], [0.35, 0.04, 6.98], [5.95, 0.03, 5.16], [10.81, 2.83, 10.44], [3.94, 3.88, 7.0], [10.05, 7.79, 1.05], [4.0, 6.68, 6.03], [4.91, 1.7, 0.15], [1.35, 9.43, 4.42], [8.01, 5.42, 4.81], [8.36, 1.43, 9.76], [1.95, 9.65, 9.13], [3.45, 6.72, 1.44], [1.4, 6.94, 10.33], [8.25, 9.87, 10.96], [5.36, 5.5, 3.42]]}}, "density": {"method": "The volume that VASP's r²SCAN+rVV10 gave after the learned potential's quench.", "known_error": "It was 4% from the measured density (root mean square) in 45 oxide glasses and dense films.", "g_per_cm3": 2.42}, "thermal_conductivity": {"method": "Calculated by the harmonic theory of Allen and Feldman, in r²SCAN+rVV10 without spin, by our plane-wave PAW DFT code. That relaxed the cell's atoms again at its volume, to 0.003 eV/Å, and found its force constants by perturbation theory, at 500 eV and Γ. They were interpolated to 4×4×4 wavevectors, with the long-ranged forces of the Born charges. A mode's diffusivity sums its couplings to the others by the heat flux, and we gave that sum's delta function a Gaussian's standard deviation of 1.5 meV, which is four spacings of the lower half of the modes. The modes have Bose–Einstein statistics, and the structure is frozen at every temperature. Anharmonicity, the long free paths of sound waves, any electrons' heat and a film's interfaces are left out.", "known_error": "It usually reads low, and it failed its check on films. For about 55 bulk oxide glasses at room temperature, it gave a median 0.8 of the measured value, and 0.65 to 1.1 for eight in ten. About a quarter of those were measured as diffusivities, which we multiplied by our own heat capacities. For 19 oxide and nitride films the median was 0.8 too, but that range was 0.5 to 1.6, and it predicted the changes between one laboratory's films no better than assuming none. In–Zn and In–Ga–Zn oxides read 0.45 to 0.75, and no oxide of Hf or Zr could be checked. Other temperatures are nearly unchecked, and the cold values can be much lower still, as Si₃N₄'s was at 100 K.", "at_300_k_w_per_m_k": 1.01, "along_x_y_and_z_at_300_k_w_per_m_k": [0.951, 1.02, 1.05], "by_temperature_w_per_m_k": {"100 K": 0.485, "150 K": 0.689, "200 K": 0.831, "250 K": 0.933, "300 K": 1.01, "400 K": 1.11, "500 K": 1.18, "600 K": 1.22}}, "dielectric_response": {"method": "Perturbation theory in r²SCAN+rVV10 by our DFT code, on a shifted 2×2×2 mesh, with the ions' part from the harmonic modes at Γ. One soft mode can dominate that part in a cell.", "known_error": "These weren't themselves checked against measurements. In 356 oxide cells both constants were a median 2% above those of a method in VASP, whose static constant erred by about 25% against measured oxides. That one was 1.6 to 1.8 times too high for five of nine films with much La or Zr, and only 0.4 to 0.6 of the four highest measured constants, those of Nb₂O₅, SrTa₂O₆, LaLuO₃ and a bismuth borate.", "electronic_dielectric_constant": 2.28, "static_dielectric_constant": 4.51, "mean_born_charges_e": {"Mg": 1.97, "O": -1.64, "Si": 3.24}}, "run_times": ["r²SCAN+rVV10 relaxation, perturbation theory with a field and Allen–Feldman sums in our DFT code (99 atoms): 367 s on 16 vCPUs (AMD EPYC)."]}